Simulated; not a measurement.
{"formula": "TiIn", "space_group": "Pnma", "property": "orbital make-up of the electronic states", "method": {"name": "r²SCAN, with Löwdin's projections of the states", "program": "our DFT code", "known_error": "In our tests on 61 crystals, our DFT code and VASP agreed within 0.05 eV on a centre and 1 point on a share nine times in ten, but another choice of orbitals often changes a share by 10 to 60% of itself, and typically moves a centre by 0.1 eV, or by 0.3 for an early metal's d and 0.7 for a metal's p."}, "notes": ["Our DFT code projects the states on free atoms' orbitals, made orthogonal by Löwdin's method, and our own script averages over energy, so counts and shares are approximate.", "A shell's centre is the mean energy of the middle 80% of its filled states, over all its element's atoms, and its marks are the means around their 10% and 90% points. Its count includes its share of the bonds, so a formally empty shell has one too.", "Energies are from the Fermi level, and states are counted down to −17 eV. A shell may have gaps between its marks, so its centre is a mean and needn't be a level. Weight in a distant band can pull a mark far out, and the centre too.", "Densities of states are of both spins, and are converged to about 5%, except beside narrow peaks and in dips. Those at the Fermi level are averaged over about 0.1 eV, so beside a steep edge they take in its tail.", "The rest of the states lies in shells that aren't named, such as most elements' outer s, or in no orbital, as between the atoms. Most metals' empty p shells aren't projected on, so their neighbours' counts and shares take in part of that weight.", "These states are calculated without spin–orbit coupling, which would split In 5p.", "The remaining notes are on the crystal's structure and ground state.", "r²SCAN can give a metal moments that are too large, or that the real one lacks, and can choose the wrong order."], "caution": "The crystal's structure or ground state is in some doubt; see the notes after the results.", "values": {"filled_shells": {"Ti 3d": {"electrons_per_atom": 2.9, "centre_eV": -1.34, "lower_mark_eV": -3.8, "upper_mark_eV": -0.4}, "In 5s": {"electrons_per_atom": 1.1, "centre_eV": -6.09, "lower_mark_eV": -8.5, "upper_mark_eV": -2.5}, "In 5p": {"electrons_per_atom": 2.4, "centre_eV": -3.01, "lower_mark_eV": -6.8, "upper_mark_eV": -0.9}}, "states_at_the_fermi_level_per_eV_per_atom": 0.5, "mean_states_per_eV_per_atom_in_ranges_from_the_fermi_level": {"−1.5 to 0 eV": 0.9, "−0.3 to 0 eV": 0.48, "0 to 0.3 eV": 0.52, "0 to 1.5 eV": 1.04}, "shares_at_the_fermi_level_percent": {"Ti 3d": 77, "In 5p": 16, "In 5s": 2, "the rest": 5}, "states_at_the_fermi_level_per_eV_per_atom_of_its_element": {"Ti 3d": 0.77, "In 5s": 0.021, "In 5p": 0.16}}, "structure": {"cell": {"a": 5.682, "b": 4.717, "c": 5.834}, "sites": [["Ti", "4c", 0.0947, 0.25, 0.1164], ["In", "4c", 0.1073, 0.25, 0.6221]], "relaxed_in": "r²SCAN", "starting_structure": "a calculated one from the Open Quantum Materials Database"}, "ground_state": {"method": "r²SCAN", "program": "our DFT code", "energy_above_hull_meV_per_atom": 58, "magnetic_order": "antiferromagnetic"}, "notes_on_the_results": {"notes": ["Within 1.5 eV of the Fermi level the density of states, per eV and atom and averaged over about 0.1 eV, is highest (1.81) at +1.35 eV. Within 1.5 eV of the Fermi level it is lowest (0.45) at −0.10 eV.", "The remaining notes are on the crystal's structure and ground state.", "The crystal lies 58 meV per atom above another structure of this formula, one from the Materials Project in space group P4/mmm."]}, "run_times": {"this_property": ["Our DFT code, r²SCAN single point with density of states (8 atoms, 288 k-points, 1,848-point k-mesh for the density of states, spin-polarised): 95 s on 16 vCPUs (Intel Xeon)."]}}